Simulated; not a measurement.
{"formula": "CaIrF6", "space_group": "Fm-3m", "property": "magnetic ordering temperature, exchange couplings and magnons", "method": {"name": "r²SCAN fit to collinear orders' energies, with a classical Monte Carlo", "program": "The DFT code and UppASD 6.0.2", "known_error": "On insulators in our tests, it came within a quarter of the measured ordering temperature for 8 of 17, and was mostly too high."}, "notes": ["These values belong to the calculated collinear order, which may well not be the real one, and another order would have others.", "The couplings are from the energies of collinear orders, with the relaxed crystal held. 10 runs were made, in cells of up to 32 atoms. The k-meshes have 32 to 64 points. The order's distortion, which is averaged out of the structure, is left out of these runs too. It lowers the calculated order, so the model can understate that order's stability and its ordering temperature.", "The Curie–Weiss temperature is much rougher than an ordering temperature, and can have the wrong sign where couplings compete.", "With the same couplings, quantum spins S would have mean-field and Curie–Weiss temperatures (S + 1)/S times as large as these classical ones.", "The values leave out spin–orbit coupling.", "The remaining notes are on the crystal's structure and ground state.", "The ground state's two gaps alone don't show whether spin–orbit coupling has inverted the bands.", "With spin–orbit coupling a gap in r²SCAN is usually too narrow, unless the bands are inverted, so it needn't be nearer the real one than the gap without.", "The magnetic orders were compared without spin–orbit coupling, which is strong on Ir, and can change which is lowest.", "r²SCAN can choose the wrong magnetic order, or give one to a crystal that really has none."], "caution": "Some of these results are doubtful; see the notes after them.", "structure": {"cell": {"a": 8.355}, "sites": [["Ca", "4a", 0, 0, 0], ["Ir", "4b", 0.5, 0.5, 0.5], ["F", "24e", 0.2681, 0, 0]], "relaxed_in": "r²SCAN", "starting_structure": "a calculated one from the Alexandria database"}, "values": {"curie_temperature_K": null}, "ground_state": {"method": "r²SCAN", "program": "dft", "energy_above_hull_meV_per_atom": 14, "magnetic_order": "ferromagnetic", "kind_of_order_is_decided_in_this_method": false}, "notes_on_the_results": {"notes": ["Those differ slightly, which adds to the error of any difference between the runs, and can by itself fail a check.", "The fit is too poor for any of the figures below to be given as a value. Such a misfit comes from couplings of more than two spins, from orbitals that are filled differently in different orders, or from longer couplings than could be fitted.", "They are fitted to E = −Σ J e·e over pairs of unit vectors, so a positive J favours parallel spins. There are 2 couplings, out to 8.4 Å, which take in those of longer bonds. Of the couplings, 1 is too small to tell from none, and taken as none. The fit misses the energies by 26 meV per spin, where those energies span 80 meV per spin. The spins are Ir 1.0 μB, by the orders' net moments.", "The chief couplings in meV, each with the first atom's number of such neighbours: Ir–Ir +2.12 (12 at 5.91 Å).", "All of one atom's couplings add up to: Ir +25.4 meV.", "In the model this order is stable against every small turn, so no spiral, canting or other order lies lower.", "In a classical Monte Carlo (UppASD) it orders at 78 K, against 98 K in mean field. The Curie–Weiss temperature is +98 K for these classical spins.", "Magnons, by UppASD's linear spin-wave theory without anisotropy: their band is 68 meV wide, and the stiffness D of ħω = Dq² is 295 meV Å². That is an exchange stiffness A of 0.81 pJ/m.", "The remaining notes are on the crystal's structure and ground state.", "The crystal lies 14 meV per atom above another structure of this formula, one built by analogy with a form of CaRhF₆, in space group R-3.", "The magnetic order is undecided, since the lowest states are too close to rank with confidence.", "The gap depends on the order: in r²SCAN and on the same k-points, another state, with opposed spins and no net moment, has a gap that is 0.08 eV wider.", "A distortion to a lower symmetry shifts atoms by up to 0.04 Å, which is averaged out in the structure that is given.", "Without a U, the gap in r²SCAN of a compound with moments on an open d shell can be several times too narrow.", "Spin–orbit coupling takes the ground state's largest spin moment from 0.51 to 0.03 μB."]}, "run_times": {"this_property": ["r²SCAN single point, 4 runs (16 atoms, 64 k-points, spin-polarised): 10 to 21 s each on 4 vCPUs (AMD EPYC), summing to 64 s.", "r²SCAN single point, 5 runs (32 atoms, spin-polarised): from 13 s (32 k-points) to 22 s (36 k-points) on 16 vCPUs (AMD EPYC), summing to 84 s.", "r²SCAN single point (32 atoms, 32 k-points, spin-polarised): 18 s on 16 vCPUs (AMD EPYC).", "UppASD, classical Heisenberg Monte Carlo temperature scan with the model's ground state and spin waves (2 spins and 12 couplings per cell, supercells of some thousands of spins): 20 s on 16 vCPUs (AMD EPYC).", "Together these used 37 vCPU-minutes."]}}